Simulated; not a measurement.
{"property": "formation energy and charge levels of a defect in a 2D semiconductor or insulator", "host": "monolayer WSSe (Janus 2H)", "formula": "WSSe", "defect": "a vacancy on a site of W", "symbol": "v_W", "series": ["Atoms on a site of W, in monolayer WSSe, with what is put in changing", "Monolayers with a vacancy on the site of a cation, with the host changing"], "method": "Plane-wave PAW DFT in our DFT code, on a free-standing monolayer that repeats only in its plane, with no symmetry and no vibrations. r²SCAN+rVV10 made 102 rough relaxations in a cell of 48 sites at one k-point, from different sites, remade bonds, random moves and net spins, and from the lowest neutral shapes among 120 relaxations in the learned potential PET-MAD and in another. r²SCAN+rVV10 relaxed the lowest few at each charge in the main cell of 108 sites at Γ, and HSE06, which has no dispersion here, relaxed the lowest few of those, and each charge's shape at the next. r²SCAN+rVV10 also tried HSE06's lowest. rev-vdW-DF2 relaxed only r²SCAN+rVV10's lowest, or failing that HSE06's. Each of these three functionals has its own lattice, which is held. Forces were brought under 0.025 eV/Å. The charges from −2 to +2 were tried. The screened hybrid is a single point on HSE06's structure. It is r²SCAN with a share of exact exchange that follows the sheet's calculated screening, from 7% at short range to 100% at long range. Spin–orbit coupling is only in the values that name it, which are single points with any moment along the normal. Each listed charge's lowest state in the main cell was tested by our DFT code's search for lower electronic states. A charged cell is corrected to a lone defect by our own form of the dielectric-slab correction (after Komsa and others, Phys. Rev. X 4, 031044), with r²SCAN+rVV10's static polarisabilities and the far atoms' potentials.", "lab_check_and_known_error": "This kind missed its lab check for levels, sites and ionisation energies, and passed it for the type of doping. The levels were measured by tunnelling in Mo and W dichalcogenides on substrates, while these sheets are free, and are themselves uncertain by 0.1 to 0.35 eV. With spin–orbit shifts added, HSE06's one-electron levels missed 21 measured depths by 0.30 eV on average (14% of the gap, against a mark of 10%), mostly by being shallower, and ordered 87% of clearly different pairs rightly. Its charge transition levels missed 12 by 0.29 eV (15%), the screened hybrid's by 0.27 (14%), and both ordered only 55% rightly. HSE06 had the measured type of doping in 24 of 26 cases, and the site, shape or spin in 10 of 14, some of them measured on thicker crystals, and two hosts' ionisation energies missed by 3% on average. Before doubtful measurements were set aside those were 25 of 29, 10 of 15 and, for three hosts, 6%. No formation energy was checked against a measurement. In r²SCAN+rVV10, and mostly in Mo and W dichalcogenides, a cell about twice as large moved formation energies and levels by 0.02 eV on average (under 1% of the mean energy or gap), though a shallow carrier's can move by 0.2. In that functional VASP repeated 49 formation energies to 0.02 eV on average (0.7% of their mean size), and 99 levels to under 0.01 eV (0.3% of the gap). In 59 cases from across this kind, a search with three times the starts found an HSE06 state that was over 0.1 eV lower (4% of a typical gap) at 10 of 195 charges, by up to 0.85 eV, though at none in a Mo or W dichalcogenide.", "definitions": "A defect counts as named while its guests stay near their sites and no other atom leaves its own by most of a bond. Other defects of the same atoms, such as swaps, weren't searched in full. Charge transition levels are thermodynamic, between the lowest shapes and spins found at each charge, and include the weakly screened energy of charging a sheet in vacuum. Of the band gaps, only the screened hybrid's and G₀W₀'s have that energy too, so a level just beyond another method's edge (a negative depth) can be inside a free sheet's gap. The screened hybrid's depths can be a few tenths of an eV too large, as its gap is mostly wider than G₀W₀'s and lacks spin–orbit coupling. A substrate or a dielectric would narrow the gap, and make donors and acceptors shallower. A carrier spreads over the cell if its mean weight on the outer half of the atoms is over 60% of that on all. A charge that is only such a carrier isn't counted, and a method that doesn't hold a charge has no value for its levels. A defect that is positive at mid-gap acts as a donor, and one that is negative as an acceptor, while a neutral one may still be a deep trap. There two charges are given where a level lies within 0.1 eV, and a neutral defect's spread carrier counts as given up. The screening length is 2π times the in-plane polarisability. One-electron levels are Kohn–Sham eigenvalues above that method's valence band, aligned by the far atoms with no charge correction. They're among the ten bands on either side of the last filled one, less those that spread over the cell. Without spin or spin–orbit coupling each holds two electrons. HSE06's solid reservoirs have r²SCAN+rVV10's cells, which are scaled to its own minimum unless they hold layers, chains or molecules. In a limit that is rich in one of the host's elements, the monolayer sets the other's, and no further compound is considered. A method in which the monolayer is unstable against its elements has no such limits. Heights count from the bent sheet, and nearest atoms are in Å from the defect's middle, with z along the normal. Moments are Hirshfeld's. A small v is a vacancy.", "notes": ["v_W(-2) is counted, in r²SCAN+rVV10 and the runs that start from it, with a net spin of 2 μB.", "v_W(-2) has another spin within 0.05 eV in HSE06, so its spin is undecided.", "v_W(-2) has opposed moments in HSE06, which favours them, so it may be a broken-symmetry stand-in for the true spin state. Its largest moment is 0.3 μB there, and 0.2 in r²SCAN+rVV10.", "In HSE06 the level to the charge +2 lies well inside the valence band, and isn't listed.", "In HSE06 the charge +1 is stable over less than 0.15 eV, which is within the method's error.", "In HSE06 the charge -2 is stable over less than 0.15 eV, which is within the method's error."], "host_values": {"vacuum": "Energies count from the mean of the two faces' vacuum levels. In HSE06 that of the S face, at positive z, lies 0.74 eV above the Se face's.", "lattice_constants_Å": {"HSE06": [3.222], "r²SCAN+rVV10": [3.234], "rev-vdW-DF2": [3.238]}, "bonds_in_HSE06_Å": {"W–S": [2.41], "W–Se": [2.52]}, "band_gap_eV": {"HSE06": 2.24, "screened hybrid": 2.76, "r²SCAN+rVV10": 1.85, "rev-vdW-DF2": 1.74, "r²SCAN+rVV10 with spin–orbit coupling": 1.58, "G₀W₀ from r²SCAN, on HSE06's structure": 2.54}, "valence_band_from_the_vacuum_eV": {"HSE06": -5.82, "screened hybrid": -6.12, "r²SCAN+rVV10": -5.67, "rev-vdW-DF2": -5.64, "r²SCAN+rVV10 with spin–orbit coupling": -5.43}, "static_screening_length_in_r²SCAN+rVV10_Å": 41.2, "formation_energy_eV_per_formula_unit": {"HSE06": -2.31, "r²SCAN+rVV10": -2.05, "rev-vdW-DF2": -1.95}}, "formation_energy_when_neutral_eV": {"from bcc W": {"HSE06": 6.59, "r²SCAN+rVV10": 5.95, "rev-vdW-DF2": 5.63}}, "charge_with_the_Fermi_level_at_mid_gap": {"HSE06": "0 or -1", "screened hybrid": "0", "r²SCAN+rVV10": "0", "rev-vdW-DF2": "0"}, "charges_stable_within_the_gap": {"HSE06": [1, 0, -1, -2], "screened hybrid": [1, 0, -1, -2]}, "charge_transition_levels": [{"transition": "(+1/0)", "from_the_vacuum_eV": {"HSE06": -5.73, "screened hybrid": -5.75, "r²SCAN+rVV10": -5.73, "rev-vdW-DF2": -5.76, "r²SCAN+rVV10 with spin–orbit coupling": -5.7}, "above_the_valence_band_eV": {"HSE06": 0.08, "screened hybrid": 0.37, "r²SCAN+rVV10": -0.06, "rev-vdW-DF2": -0.12, "r²SCAN+rVV10 with spin–orbit coupling": -0.28}, "below_the_conduction_band_eV": {"HSE06": 2.16, "screened hybrid": 2.4, "r²SCAN+rVV10": 1.91, "rev-vdW-DF2": 1.87, "r²SCAN+rVV10 with spin–orbit coupling": 1.86}}, {"transition": "(0/-1)", "from_the_vacuum_eV": {"HSE06": -4.6, "screened hybrid": -4.61, "r²SCAN+rVV10": -4.61, "rev-vdW-DF2": -4.62, "r²SCAN+rVV10 with spin–orbit coupling": -4.6}, "above_the_valence_band_eV": {"HSE06": 1.22, "screened hybrid": 1.5, "r²SCAN+rVV10": 1.05, "rev-vdW-DF2": 1.02, "r²SCAN+rVV10 with spin–orbit coupling": 0.82}, "below_the_conduction_band_eV": {"HSE06": 1.02, "screened hybrid": 1.26, "r²SCAN+rVV10": 0.8, "rev-vdW-DF2": 0.72, "r²SCAN+rVV10 with spin–orbit coupling": 0.76}}, {"transition": "(-1/-2)", "caution": "Some of these results are doubtful; see the notes after them.", "from_the_vacuum_eV": {"HSE06": -3.61, "screened hybrid": -3.64, "r²SCAN+rVV10": -3.65, "rev-vdW-DF2": -3.66, "r²SCAN+rVV10 with spin–orbit coupling": -3.62}, "above_the_valence_band_eV": {"HSE06": 2.2, "screened hybrid": 2.48, "r²SCAN+rVV10": 2.01, "rev-vdW-DF2": 1.98, "r²SCAN+rVV10 with spin–orbit coupling": 1.8}, "below_the_conduction_band_eV": {"HSE06": 0.04, "screened hybrid": 0.29, "r²SCAN+rVV10": -0.16, "rev-vdW-DF2": -0.24, "r²SCAN+rVV10 with spin–orbit coupling": -0.22}, "notes_on_the_results": {"caution": ["At the charge -2, r²SCAN+rVV10 has another shape or spin than HSE06, and rev-vdW-DF2 starts from that."]}}], "agreement_of_the_methods": "HSE06, r²SCAN+rVV10 and rev-vdW-DF2 agree on the sign of the formation energy from the elements, and span 0.96 eV, or 15% of the largest. HSE06, screened hybrid, r²SCAN+rVV10 and rev-vdW-DF2 agree on its charge at mid-gap, though a level lies close to there. From the vacuum, the 4 functionals' (+1/0) levels span 0.03 eV, or 1% of HSE06's gap. From the vacuum, the 4 functionals' (0/-1) levels span 0.02 eV, or 1% of HSE06's gap. From the vacuum, the 4 functionals' (-1/-2) levels span 0.05 eV, or 2% of HSE06's gap.", "states": [{"charge": 1, "method": "HSE06", "net_spin_μB": 1, "structure": "A site of W is empty, and around it S–S is 3.26, 3.43 and 3.45 Å, against 3.22 Å in the perfect sheet, S–Se is 3.10, 3.12 and 3.21 Å, against 3.22 Å in the perfect sheet and Se–Se is 3.20 and 3.23 (×2) Å, against 3.22 Å in the perfect sheet.", "largest_moments_μB": ["Se 0.40", "Se 0.34", "S 0.16", "Se 0.16", "S 0.13", "W -0.08", "W -0.07"], "one_electron_levels_in_the_gap_eV": {"HSE06": ["0.87: up, empty, 61% on W, 20% on S, 19% on Se", "0.92: up, empty, 62% on W, 22% on S, 15% on Se", "1.35: up, empty, 56% on W, 28% on S, 16% on Se", "0.18: down, filled, 38% on S, 35% on Se, 27% on W", "0.69: down, empty, 52% on Se, 34% on S, 14% on W", "0.87: down, empty, 48% on W, 38% on Se, 14% on S", "0.98: down, empty, 56% on W, 26% on Se, 18% on S", "1.32: down, empty, 54% on W, 28% on S, 18% on Se"], "r²SCAN+rVV10 with spin–orbit coupling": ["0.13: empty", "0.27: empty", "0.33: empty", "0.46: empty", "0.50: empty", "0.72 (×2): empty"]}, "charge_correction_eV": 0.71, "nearest_atoms": ["Se 0.00 1.84 -1.42", "S 1.62 -0.94 1.56", "S -1.64 -0.95 1.59", "Se -1.60 -0.96 -1.53", "Se 1.60 -0.95 -1.54", "S 0.00 2.07 1.79", "W -3.25 -0.07 0.18", "W 3.26 -0.06 0.17", "W -1.57 2.87 0.23", "W 1.67 -2.82 0.12", "W 1.57 2.88 0.23", "W -1.68 -2.82 0.12"], "next_states_found": [{"higher_by_eV": {"HSE06": 0.11}, "net_spin_μB": 3, "structure": "A site of W is empty, and around it S–S is 3.24 and 3.32 (×2) Å, against 3.22 Å in the perfect sheet, S–Se is 3.07 (×2) and 3.10 Å, against 3.22 Å in the perfect sheet and Se–Se is 3.15 and 3.23 (×2) Å, against 3.22 Å in the perfect sheet."}]}, {"charge": 0, "method": "HSE06", "net_spin_μB": 0, "structure": "A site of W is empty, and around it S–S is 3.40 (×2) and 3.55 Å, against 3.22 Å in the perfect sheet, S–Se is 3.19 (×2) and 3.21 Å, against 3.22 Å in the perfect sheet and Se–Se is 3.09 and 3.29 (×2) Å, against 3.22 Å in the perfect sheet.", "one_electron_levels_in_the_gap_eV": {"HSE06": ["0.20 (×2): filled, 48% on Se, 34% on S, 18% on W", "1.08: empty, 59% on W, 24% on S, 17% on Se", "1.13: empty, 54% on W, 31% on Se, 15% on S", "1.55: empty, 55% on W, 27% on S, 18% on Se"], "r²SCAN+rVV10 with spin–orbit coupling": ["0.04 (×4): filled", "0.48 (×2): empty", "0.63 (×2): empty", "0.91 (×2): empty"]}, "nearest_atoms": ["Se -1.54 -0.90 -1.38", "Se 0.01 1.78 -1.38", "S 1.60 -0.92 1.47", "S -1.78 -1.02 1.79", "S -0.01 2.06 1.79", "Se 1.73 -1.00 -1.74", "W 3.24 -0.07 0.05", "W 1.68 -2.78 0.05", "W 1.58 2.85 0.17", "W -1.68 -2.79 0.16", "W -3.26 -0.08 0.29", "W -1.56 2.87 0.29"], "next_states_found": [{"higher_by_eV": {"HSE06": 0.15}, "net_spin_μB": 2, "structure": "A site of W is empty, and around it S–S is 3.17 and 3.44 (×2) Å, against 3.22 Å in the perfect sheet, S–Se is 3.10 (×2) and 3.22 Å, against 3.22 Å in the perfect sheet and Se–Se is 3.10 and 3.25 (×2) Å, against 3.22 Å in the perfect sheet."}, {"higher_by_eV": {"HSE06": 0.34}, "net_spin_μB": 4, "structure": "A site of W is empty, and around it S–S is 3.25 (×2) and 3.32 Å, against 3.22 Å in the perfect sheet, S–Se is 3.07 Å, against 3.22 Å in the perfect sheet and Se–Se is 3.14 (×2) and 3.23 Å, against 3.22 Å in the perfect sheet."}]}, {"charge": -1, "method": "HSE06", "net_spin_μB": 1, "structure": "A site of W is empty, and around it S–S is 3.44 (×2) and 3.51 Å, against 3.22 Å in the perfect sheet, S–Se is 3.17 (×2) and 3.22 Å, against 3.22 Å in the perfect sheet and Se–Se is 3.09, 3.30 and 3.32 Å, against 3.22 Å in the perfect sheet.", "largest_moments_μB": ["W 0.26", "W 0.25", "W 0.16", "W 0.14", "Se 0.05"], "one_electron_levels_in_the_gap_eV": {"HSE06": ["0.31: up, filled, 56% on Se, 30% on S, 14% on W", "0.44: up, filled, 45% on S, 39% on Se, 15% on W", "0.65: up, filled, 58% on W, 21% on S, 20% on Se", "1.34: up, empty, 54% on W, 31% on Se, 15% on S", "1.56: up, empty, 54% on W, 28% on S, 18% on Se", "0.40 (×2): down, filled, 50% on Se, 36% on S, 13% on W", "1.37 (×2): down, empty, 59% on W, 22% on Se, 18% on S", "1.84: down, empty, 57% on W, 26% on S, 17% on Se"], "r²SCAN+rVV10 with spin–orbit coupling": ["0.15: filled", "0.23 (×2): filled", "0.25: filled", "0.44: filled", "0.73: empty", "0.78: empty", "0.87: empty", "0.98: empty", "1.17: empty"]}, "charge_correction_eV": 0.81, "nearest_atoms": ["Se -1.54 -0.89 -1.40", "Se 1.55 -0.89 -1.42", "S 0.00 1.93 1.53", "S 1.76 -1.02 1.75", "S -1.76 -1.02 1.76", "Se 0.00 2.02 -1.69", "W -3.24 -0.09 0.18", "W 3.24 -0.09 0.17", "W -1.65 -2.80 0.24", "W 1.65 -2.81 0.23", "W -1.57 2.87 0.08", "W 1.56 2.87 0.08"], "next_states_found": [{"higher_by_eV": {"HSE06": 0.16}, "net_spin_μB": 3, "structure": "A site of W is empty, and around it S–S is 3.27 (×2) and 3.46 Å, against 3.22 Å in the perfect sheet, S–Se is 3.04 and 3.17 (×2) Å, against 3.22 Å in the perfect sheet and Se–Se is 3.13 (×2) and 3.33 Å, against 3.22 Å in the perfect sheet."}, {"higher_by_eV": {"HSE06": 0.34}, "net_spin_μB": 5, "structure": "A site of W is empty, and around it S–S is 3.22 Å, against 3.22 Å in the perfect sheet, S–Se is 3.07 Å, against 3.22 Å in the perfect sheet and Se–Se is 3.13 Å, against 3.22 Å in the perfect sheet."}]}, {"charge": -2, "method": "HSE06", "net_spin_μB": 0, "structure": "A site of W is empty, and around it S–S is 3.44 (×2) and 3.46 Å, against 3.22 Å in the perfect sheet, S–Se is 3.15 and 3.20 (×2) Å, against 3.22 Å in the perfect sheet and Se–Se is 3.20 (×2) and 3.38 Å, against 3.22 Å in the perfect sheet.", "largest_moments_μB": ["W -0.28", "W 0.28", "W -0.13", "W 0.13", "W -0.09", "W 0.09", "Se 0.05"], "one_electron_levels_in_the_gap_eV": {"HSE06": ["0.53: up, filled, 50% on Se, 36% on S, 14% on W", "0.63: up, filled, 47% on Se, 40% on S, 13% on W", "0.89: up, filled, 56% on W, 26% on Se, 18% on S", "1.62: up, empty, 57% on W, 25% on Se, 18% on S", "1.86: up, empty, 56% on W, 26% on S, 18% on Se", "0.53: down, filled, 51% on Se, 35% on S, 14% on W", "0.63: down, filled, 46% on Se, 41% on S, 13% on W", "0.89: down, filled, 57% on W, 25% on Se, 18% on S", "1.62: down, empty, 56% on W, 26% on Se, 18% on S", "1.86: down, empty, 56% on W, 26% on S, 18% on Se"], "r²SCAN+rVV10 with spin–orbit coupling": ["0.35 (×2): filled", "0.45 (×2): filled", "0.59: filled", "0.74: filled", "0.98: empty", "1.08: empty", "1.11: empty", "1.40: empty"]}, "charge_correction_eV": 3.16, "nearest_atoms": ["Se 0.00 1.73 -1.39", "S 1.71 -0.98 1.60", "S -1.72 -0.99 1.63", "Se -1.68 -0.97 -1.57", "Se 1.70 -0.98 -1.60", "S 0.00 2.00 1.74", "W -1.58 2.81 0.20", "W 1.58 2.81 0.19", "W 1.75 -2.76 0.11", "W -1.75 -2.76 0.12", "W 3.28 -0.02 0.13", "W -3.28 -0.02 0.15"], "next_states_found": [{"higher_by_eV": {"HSE06": 0.0}, "net_spin_μB": 2, "structure": "A site of W is empty, and around it S–S is 3.46 Å, against 3.22 Å in the perfect sheet, S–Se is 3.18 Å, against 3.22 Å in the perfect sheet and Se–Se is 3.29 Å, against 3.22 Å in the perfect sheet."}, {"higher_by_eV": {"HSE06": 0.28}, "net_spin_μB": 4, "structure": "A site of W is empty, and around it S–S is 3.21, 3.32 and 3.36 Å, against 3.22 Å in the perfect sheet, S–Se is 3.07, 3.12 and 3.21 Å, against 3.22 Å in the perfect sheet and Se–Se is 3.05, 3.20 and 3.25 Å, against 3.22 Å in the perfect sheet."}]}], "lowest_neutral_shapes_of_the_search": [{"method": "r²SCAN+rVV10, roughly, in the small cell", "above_the_lowest_eV": 0.0, "net_spin_μB": 0, "structure": "A site of W is empty, and around it S–S is 3.32, 3.36 and 3.48 Å, against 3.23 Å in the perfect sheet, S–Se is 3.19 (×2) and 3.22 Å, against 3.23 Å in the perfect sheet and Se–Se is 3.05, 3.25 and 3.29 Å, against 3.23 Å in the perfect sheet."}, {"method": "r²SCAN+rVV10, roughly, in the small cell", "above_the_lowest_eV": 0.36, "net_spin_μB": 0, "structure": "One Se lies 0.84 Å sideways from a site of W, with 1 S at 2.23 Å and 2 W at 2.58 Å. From it, that site's other neighbours are 2 S at 2.96 Å and 2 Se at 3.01 Å. A site of Se is empty, and around it W–W is 3.06 Å, against 3.23 Å in the perfect sheet. Those two sites are 2.51 Å apart."}, {"method": "r²SCAN+rVV10, roughly, in the small cell", "above_the_lowest_eV": 0.62, "net_spin_μB": 2, "structure": "A site of W is empty, and around it S–S is 3.07, 3.12 and 3.47 Å, against 3.23 Å in the perfect sheet, S–Se is 2.28 and 3.18 (×2) Å, against 3.23 Å in the perfect sheet and Se–Se is 3.05 (×2) and 3.37 Å, against 3.23 Å in the perfect sheet. Of the host's atoms, these have drawn together: S–Se from 3.23 to 2.28 Å."}, {"method": "r²SCAN+rVV10, roughly, in the small cell", "above_the_lowest_eV": 0.64, "net_spin_μB": 0, "structure": "One S lies 1.00 Å inwards and 0.59 Å sideways from a site of S, with 1 Se at 2.21 Å and 2 W at 2.40 and 2.43 Å. A site of W is empty, and around it S–S is 3.48 Å, against 3.23 Å in the perfect sheet, S–Se is 3.17 and 3.20 Å, against 3.23 Å in the perfect sheet and Se–Se is 3.17 (×2) and 3.27 Å, against 3.23 Å in the perfect sheet. Those two sites are 2.41 Å apart."}], "run_times": ["r²SCAN+rVV10 single point in our DFT code (48 atoms): 16 s on 4 vCPUs (AMD EPYC).", "r²SCAN+rVV10 rough relaxations of the search, up to eight in turn, in our DFT code, 23 runs (47 atoms): 62 to 1,910 s each on 4 vCPUs (AMD EPYC, Intel Xeon).", "relaxations with a learned potential, and not DFT (47 atoms): 9 s on one shared H100.", "relaxations with the learned potential PET-MAD, and not DFT (47 atoms): 125 s on 16 vCPUs (AMD EPYC).", "r²SCAN+rVV10 single point in our DFT code, 7 runs (107 to 108 atoms): 26 to 127 s each on 16 vCPUs (AMD EPYC, Intel Xeon).", "r²SCAN+rVV10 relaxation in our DFT code, 14 runs (107 atoms): 51 to 307 s each on 16 vCPUs (AMD EPYC, Intel Xeon).", "HSE06 single point in our DFT code (108 atoms): 14 s on one H200.", "HSE06 relaxation in our DFT code, 17 runs (107 atoms): 12 to 23 s each on one H200.", "HSE06 relaxation in our DFT code, 3 runs (107 atoms): 371 to 1,164 s each on 16 vCPUs (AMD EPYC, Intel Xeon).", "HSE06 search for a lower electronic state in our DFT code (107 atoms): 36 s on one H100.", "r²SCAN+rVV10 search for a lower electronic state in our DFT code, 7 runs (107 atoms): 165 to 1,516 s each on 16 vCPUs (AMD EPYC, Intel Xeon).", "screened hybrid single point in our DFT code (108 atoms): 34 s on one H200.", "screened hybrid single point with a search for a lower electronic state in our DFT code (107 atoms): 2,777 s on 32 vCPUs (Intel Xeon).", "rev-vdW-DF2 single point in our DFT code (108 atoms): 26 s on 16 vCPUs (AMD EPYC).", "rev-vdW-DF2 relaxation with a search for a lower electronic state in our DFT code, 5 runs (107 atoms): 74 to 311 s each on 16 vCPUs (AMD EPYC, Intel Xeon).", "r²SCAN+rVV10 spin–orbit single point in our DFT code (108 atoms): 15 s on one H200.", "r²SCAN+rVV10 spin–orbit single point with a search for a lower electronic state in our DFT code (107 atoms): 29 s on one H100.", "HSE06 search for a lower electronic state in our DFT code, 4 runs (107 atoms): 34 to 47 s each on one H200.", "screened hybrid single point with a search for a lower electronic state in our DFT code, 4 runs (107 atoms): 36 to 112 s each on one H200.", "r²SCAN+rVV10 spin–orbit single point with a search for a lower electronic state in our DFT code, 4 runs (107 atoms): 16 to 159 s each on one H200."]}